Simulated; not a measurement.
{"step": "C–H + H on an anion → bare C + H₂, in a cell of charge +1", "site": "a dangling bond on C, backed by three C (a C on a Si site of the top layer)", "place": "0.9 Å into the 4H-SiC from interface 1, the Si face, (0001), of 4H-SiC under SiO₂", "stack": "SiO₂ on the polar faces of 4H-SiC (model 4)", "series": ["H that takes the H off one passivated site (at H183, a dangling bond on C, backed by three C (a C on a Si site of the top layer)) in a stack of SiO₂ on the polar faces of 4H-SiC (model 4), by that H"], "model": "The clean cell has 280 atoms and is 11.1 × 11.1 Å in the plane. It repeats 15 Å of 4H-SiC and 11 Å of amorphous SiO₂, with no vacuum. In the plane the 4H-SiC has r²SCAN's lattice constant (a = 3.078 Å). The film is one small, fully bonded network of about 2.3 g/cm³, which stands in for the glass. Interface 1 has 11 Si–O bonds to the film, with one C adatom on a hollow between three Si (the H3 site) and one C atom on a Si site of the top plane. Interface 2 has six C–Si and three C–O bonds to the film. The cell is one of 48 networks that were annealed by switching bonds under a model of springs, with eight H atoms on chosen sorts of site. The learned potential PET-MAD relaxed the lowest, and r²SCAN chose among eight for a low energy, a clean gap, a small field in the channel and a usual density. The cell was aged until 47 anneals and pushes with PET-MAD proposed nothing that r²SCAN put 0.01 eV lower. r²SCAN then relaxed its atoms and its period. A real interface has many local structures, and this is only one.", "method": "Plane-wave PAW DFT in our DFT code, with waves that fade out about a cutoff of 510 eV and end at 561, the one k-point (¼, ¼, ¼) and 0.01 eV of Gaussian smearing. A model of springs sketched routes for this step, with its possible partners and the sides from which they meet. A learned potential followed those, and proposed 4 routes. The meta-GGA r²SCAN took a single point at each one's top, and relaxed the ends of each, with all atoms free in a fixed lattice. It ran a climbing-image nudged elastic band of five inner images on 3 of them, and the one with about the lowest top is given, with a preference for the named bonds and for low ends. The screened hybrid HSE06 then relaxed that route's ends and band again. The values in the double range-separated hybrid HISS are single points on HSE06's structures. A charge's periodic images are removed by this study's own solution of Komsa and Pasquarello's model for layered dielectrics. A band edge is the bulk's in the same functional, lined up by the potential in its layer. Every functional's start, top and end were solved with a search for lower electronic states. This is one step at one site of one model, and another mechanism can be lower. The energies have no vibrations, tunnelling or temperature.", "known_errors": "Against 10 measured activation energies of H₂'s reaction with dangling bonds and of the H's loss, with zero-point terms, HSE06 was 0.35 eV off on average (16% of their size). That missed our marks, but beat predicting no change between like cases. The others' mean misses were: HISS 0.36 eV (17%), r²SCAN 0.39 eV (18%). At the Si and Ge of a channel, its barriers counted from H₂ in the gas were on average 0.33 eV too low (21%), and its energies to free an H atom 0.48 eV too high (18%). Some of the measured barriers count from H₂ dissolved in the oxide, which could move that first error by 0.1 eV (6%) either way. Those are all in Si, SiGe, SiC or SiO₂, and no other material's, passivant's or step's energy was checked. This stack's HSE06 barrier for holes from 4H-SiC into amorphous SiO₂, at its (0001) face, is 0.30 eV (11%) under the median of 4 laboratories' measurements, which span 1.1 eV. This stack's HSE06 barrier for electrons from the valence edge of 4H-SiC into amorphous SiO₂, at its (0001) face, is 1.05 eV (18%) under one laboratory's measurement. In 162 cases drawn at random, a wider search from another seed found a top over 0.1 eV lower in r²SCAN for 11, by up to 1.05 eV (65% of its barrier). In 124 cases, VASP's r²SCAN barrier on the same structures differed by 0.01 eV on average (0.9%). A site alone was relaxed once from the clean stack's structure, with no search for lower forms. ", "notes": ["In r²SCAN another route's start, with the reactants placed otherwise, lies 0.26 eV under this one's, so the barrier from there is that much higher."], "conventions": "The reaction energy is the end's less the start's. Each is this route's own local minimum, with the reactants or the products side by side, and their lowest form can lie well under it. Atoms keep their numbers in the clean stack, but for added ones and the site's own H, which follow those, and z runs across the layers. Each near atom is given in one periodic image, so a bond may cross the cell's edge. An IAO charge is an atom's charge in our DFT code's intrinsic atomic orbitals. This thin cell's gap is wider than the bulk's, so it can hold a carrier on atoms that it would leave in a thick layer.", "bonds_in_HSE06": {"broken": ["C169–H281", "O225–H282"], "formed": ["H281–H282"]}, "barrier_eV": {"HSE06": 2.03, "HISS": 2.24, "r²SCAN": 1.81}, "reverse_barrier_eV": {"HSE06": 0.96, "HISS": 1.05, "r²SCAN": 0.99}, "reaction_energy_eV": {"HSE06": 1.07, "HISS": 1.19, "r²SCAN": 0.82}, "eV over the neutral dangling bond alone, H₂ in the gas and a hole at the valence edge of 4H-SiC": {"start": {"HSE06": -2.4, "HISS": -2.75, "r²SCAN": -1.81}, "top": {"HSE06": -0.36, "HISS": -0.51, "r²SCAN": 0.0}, "end": {"HSE06": -1.32, "HISS": -1.56, "r²SCAN": -0.99}}, "agreement_of_the_functionals": {"spread_of_the_barrier": "0.43 eV, or 21% of HSE06's barrier", "all_give_the_reaction_energy_one_sign": true}, "paths": {"HSE06": {"distance_along_it_angstrom": [0.0, 0.67, 1.26, 1.86, 2.58, 3.37, 4.16], "uncorrected_energy_eV": [0.0, 0.13, 0.5, 2.06, 1.41, 1.2, 1.16], "lengths_angstrom": {"C169–H281": [1.09, 1.09, 1.11, 1.4, 2.0, 2.51, 2.91], "O225–H282": [0.97, 0.97, 0.99, 1.55, 2.1, 2.44, 2.72], "H281–H282": [2.65, 2.09, 1.6, 0.9, 0.75, 0.74, 0.74]}}, "r²SCAN": {"distance_along_it_angstrom": [0.0, 0.93, 1.68, 2.25, 2.85, 3.5, 4.02], "uncorrected_energy_eV": [0.0, 0.27, 1.84, 1.28, 0.99, 0.93, 0.91], "lengths_angstrom": {"C169–H281": [1.09, 1.1, 1.41, 1.87, 2.31, 2.57, 2.89], "O225–H282": [0.97, 0.98, 1.52, 2.01, 2.3, 2.53, 2.73], "H281–H282": [2.62, 1.85, 0.92, 0.75, 0.74, 0.74, 0.74]}}}, "hydrogen's_vibrations_in_r²SCAN": {"moving_atoms_with_all_others_held": ["H281", "H282"], "harmonic_modes_per_cm": {"start": [481, 977, 1192, 1219, 2899, 3505], "top": ["678i", 822, 915, 1106, 1260, 1963], "end": [191, 277, 362, 431, 509, 4419]}, "zero_point_energy_to_add_eV": {"barrier": {"H": -0.261, "D": -0.184}, "reverse_barrier": {"H": -0.007, "D": -0.005}, "reaction_energy": {"H": -0.253, "D": -0.179}}}, "rates": {"about": "Estimates as (kT/h) exp(−barrier/kT), with any zero-point term above, and with no entropy or tunnelling. They are for atoms that already lie as at that end, so the supply of a reactant isn't in them. A barrier under 0.15 eV has none, nor has a path with no top between its ends, or an end that is held or that lies over a dip. The isotope ratio is from the harmonic partition functions of the modes above. An error of 0.1 eV is a factor of 18 at 125 °C, and of 6 at 400 °C.", "forward at 125 °C": {"log10_per_second": {"HSE06": -9.5, "HISS": -12.1, "r²SCAN": -6.7}, "spread_in_decades": 5.4, "rate_over_that_with_D_for_every_moving_H": 9.8}, "forward at 400 °C": {"log10_per_second": {"HSE06": -0.1, "HISS": -1.7, "r²SCAN": 1.5}, "spread_in_decades": 3.2, "rate_over_that_with_D_for_every_moving_H": 3.8}, "reverse at 125 °C": {"log10_per_second": {"HSE06": 0.9, "HISS": -0.3, "r²SCAN": 0.5}, "spread_in_decades": 1.2, "rate_over_that_with_D_for_every_moving_H": 2.3}, "reverse at 400 °C": {"log10_per_second": {"HSE06": 6.0, "HISS": 5.3, "r²SCAN": 5.8}, "spread_in_decades": 0.7, "rate_over_that_with_D_for_every_moving_H": 2.1}}, "electrons_in_HSE06": {"gap of 4H-SiC, eV": 3.13, "start": {"iao_charges": {"H281": 0.17, "H282": 0.43, "C169": -0.09, "O225": -0.73}}, "top": {"iao_charges": {"H281": 0.06, "H282": 0.24, "C169": 0.13, "O225": -0.82}, "localised orbitals over the valence edge of 4H-SiC": [{"eV": 2.35, "spin": "both", "filling": 0.0, "largest_shares": {"C169": 0.28, "H282": 0.19, "H281": 0.1, "O225": 0.07}}]}, "end": {"iao_charges": {"H281": 0.01, "H282": -0.01, "C169": 0.25, "O225": -0.9}, "localised orbitals over the valence edge of 4H-SiC": [{"eV": 1.83, "spin": "both", "filling": 0.0, "largest_shares": {"C169": 0.4}}]}}, "ends_in_HSE06": {"start": [{"atom": "H281", "bonds_angstrom": {"C169": 1.093}}, {"atom": "H282", "bonds_angstrom": {"O225": 0.97}}, {"atom": "C169", "bonds_angstrom": {"H281": 1.093, "C152": 1.635, "C155": 1.637, "C153": 1.641}, "bond_angles_degrees": [104.7, 105.6, 105.7, 113.0, 113.2, 113.7]}, {"atom": "O225", "bonds_angstrom": {"H282": 0.97, "Si214": 1.752, "Si167": 1.835}, "bond_angles_degrees": [116.7, 117.3, 118.1]}], "end": [{"atom": "H281", "bonds_angstrom": {"H282": 0.743}}, {"atom": "H282", "bonds_angstrom": {"H281": 0.743}}, {"atom": "C169", "bonds_angstrom": {"C153": 1.52, "C152": 1.523, "C155": 1.524}, "bond_angles_degrees": [119.0, 119.4, 119.6]}, {"atom": "O225", "bonds_angstrom": {"Si214": 1.642, "Si167": 1.653}, "bond_angles_degrees": [119.1]}]}, "near_atoms_in_HSE06_angstrom": {"start": {"H282": [-1.15, 0.72, 0.76], "H281": [1.0, -0.14, -0.51], "O225": [-1.85, 0.26, 0.26], "C169": [1.01, -0.15, -1.6], "C153": [-0.13, 0.94, -2.06], "Si167": [-1.91, 0.57, -1.54], "O241": [-0.01, 2.63, 0.15], "Si214": [-2.33, -1.33, 0.84], "C152": [0.63, -1.68, -2.02], "O264": [-1.27, -2.31, 0.14], "O249": [0.39, 1.39, 2.48], "Si170": [0.16, 2.74, -1.5], "C155": [2.53, 0.29, -2.01], "Si205": [0.13, 2.81, 1.75], "C151": [-2.42, -1.11, -2.09], "O271": [-2.2, -1.29, 2.4], "O280": [2.71, 0.13, 2.19], "O246": [1.89, -3.14, 0.24], "Si190": [1.67, 0.71, 3.27], "Si173": [3.04, 2.05, -1.48], "O243": [-3.82, -1.48, 0.25], "C163": [-3.22, 1.89, -1.87], "Si138": [-0.24, 1.07, -3.98], "Si137": [0.59, -1.84, -3.95], "C124": [1.02, -0.15, -4.6], "Si140": [2.7, 0.34, -3.93]}, "top, those over 0.1 Å from the start": {"H282": [0.0, 0.0, 0.0], "H281": [0.84, -0.11, -0.31], "O225": [-1.53, 0.17, 0.17], "C169": [0.95, -0.14, -1.7], "Si214": [-2.22, -1.24, 0.8], "O243": [-3.74, -1.36, 0.25]}, "end, those over 0.1 Å from the start": {"H282": [0.65, -0.37, 0.87], "H281": [0.78, -1.1, 0.86], "C169": [1.0, -0.15, -1.88], "Si167": [-1.93, 0.54, -1.41], "Si214": [-2.33, -1.2, 0.8], "O280": [2.81, 0.23, 2.25]}}, "other_routes_in_r²SCAN": ["Its top lies 0.10 eV over the given one's.", "Its top lies 0.16 eV over the given one's."], "run_times": ["r²SCAN relaxation in our DFT code (280 atoms): 35 s on 16 vCPUs (AMD EPYC).", "r²SCAN single point with a search for lower states in our DFT code, 5 runs (279 to 281 atoms): 94 to 154 s each on 16 vCPUs (AMD EPYC).", "sketches of the reaction's routes from a model of springs: 3 s on 2 vCPUs (AMD EPYC).", "searches for saddles and their ends with a learned potential, and not DFT (281 atoms): 27 s on one shared H100.", "r²SCAN single point in our DFT code, 4 runs (281 atoms): 28 to 49 s each on 16 vCPUs (AMD EPYC, Intel Xeon).", "r²SCAN relaxation of a reaction's end in our DFT code, 9 runs (279 to 281 atoms): 49 to 166 s each on 16 vCPUs (AMD EPYC, Intel Xeon).", "r²SCAN elastic band in our DFT code, 3 runs (281 atoms): 608 to 1,014 s each on 16 vCPUs (AMD EPYC, Intel Xeon).", "HSE06 relaxation in our DFT code (280 atoms): 266 s on 16 vCPUs (AMD EPYC).", "HSE06 single point with a search for lower states in our DFT code, 2 runs (279 to 280 atoms): 27 to 32 s each on one H200.", "HSE06 relaxation of a reaction's end in our DFT code, 2 runs (281 atoms): 192 to 495 s each on 16 vCPUs (AMD EPYC, Intel Xeon 6975P-C).", "HSE06 elastic band in our DFT code (281 atoms): 4,721 s on 32 vCPUs (Intel Xeon).", "HSE06 single point with a search for lower states in our DFT code, 3 runs (281 atoms): 30 to 42 s each on one H100.", "HSE06 relaxation of a reaction's end in our DFT code (279 atoms): 21 s on one H200.", "HISS single point with a search for lower states in our DFT code, 3 runs (281 atoms): 44 to 57 s each on one H100.", "HISS single point with a search for lower states in our DFT code, 2 runs (279 to 280 atoms): 42 to 51 s each on one H200.", "r²SCAN displacements of hydrogen in our DFT code, 3 runs (281 atoms): 184 to 635 s each on 16 vCPUs (AMD EPYC, Intel Xeon)."]}